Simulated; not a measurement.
{"formula": "Sr2Ag3Au2", "space_group": "C2/m", "property": "Mössbauer parameters", "of": {"nucleus": "197Au"}, "method": {"name": "r²SCAN", "program": "dft", "known_error": "Those of linear gold(I) were 11 to 38% too small, and those of square-planar gold(III) up to 1.9 mm/s off, most of all where the measured one is near zero."}, "notes": ["Spin–orbit coupling is left out, which can move the gradients at and beside Au. In our tests it moved some heavy elements' by next to nothing, and Bi's in Bi₂Se₃ by over half.", "The line was fitted to shifts from −1.47 to +2.45 mm/s, so one outside that range may be further off."], "values": {"sites": {"Au": {"isomer_shift_mm_per_s": null, "quadrupole_splitting_mm_per_s": 2.46, "Vzz_1e21_V_per_m2": 22.6, "asymmetry": 0.39, "Vzz_axis": "at 62° to its shortest bond (to Ag)"}}}, "structure": {"cell": {"a": 10.669, "b": 4.626, "c": 7.171, "beta": 109.7}, "sites": [["Sr", "4i", 0.3595, 0, 0.232], ["Ag", "2a", 0, 0, 0], ["Ag", "4i", 0.1092, 0, 0.4272], ["Au", "4i", 0.3482, 0, 0.7771]], "relaxed_in": "r²SCAN", "starting_structure": "a calculated one from the Alexandria database"}, "ground_state": {"method": "r²SCAN", "program": "dft", "energy_above_hull_meV_per_atom": 37, "magnetic_order": "none"}, "notes_on_the_results": {"notes": ["The parameters are for atoms at rest. Velocities are for the γ ray of 77.3 keV. The splitting has the sign of eQVzz, for the ground level's tabulated quadrupole moment Q of +547 mb (Stone, IAEA, INDC(NDS)-0833, 2021).", "At Au the isomer shift comes out as +5.60 mm/s.", "By Löwdin's projections in the DFT code, Au's d orbitals hold 9.74 electrons, and dxy + dx²−y² − (dxz + dyz)/2 − dz² is +0.01, with z along the axis of Vzz. These counts move charge from anions to cations, so they compare only between sites with like neighbours, and to about 0.03 electron. A positive imbalance makes Vzz more positive, but uneven p orbitals, which aren't counted, often outweigh it.", "The isomer shift is against a source in Pt, from the density at the nucleus by a straight line that is fitted to the measured shifts of 12 sites. It misses those by nearly a fifth of their range, so the shift isn't given as a value."]}, "run_times": {"this_property": ["r²SCAN single point with electric field gradients (7 atoms, 2,304 k-points): 28 s on 16 vCPUs (Intel Xeon).", "r²SCAN single point with electric field gradients on a coarser k-mesh as a check (7 atoms, 1,323 k-points): 64 s on 4 vCPUs (Intel Xeon).", "r²SCAN single point (7 atoms, 525 k-points): 32 s on 4 vCPUs (AMD EPYC).", "Together these used 14 vCPU-minutes."]}}